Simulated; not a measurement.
{"formula": "AgGaS2", "space_group": "I-42d", "property": "core-level shift in X-ray photoemission", "of": {"line": "S 2p", "reference": "2H-TaS₂, in space group 194"}, "method": {"name": "r²SCAN without spin–orbit coupling, with a core electron taken out of one atom in a supercell of 64 atoms, and the valence electrons relaxed (ΔSCF). Our own script subtracts the reference crystal's result", "program": "VASP 6.6.1, with our DFT code and pydefect 0.10.1 for a charged supercell's images", "known_error": "In our tests on 31 lines of mostly covalent crystals with a gap and no oxygen or halogen, it missed the measured shifts by 0.3 eV on average, usually too high, and by about 0.9 in diamond, AlN and ZnS, while in ionic oxides most shifts were about 1 eV too high."}, "notes": ["The hole leaves the supercell charged. The screening part includes a correction of +0.30 eV for its periodic images, with the electrons' permittivity of 6.0 to 6.3 that our DFT code gives in r²SCAN.", "Counted from the valence band's top, as the known error's measurements of such crystals are too, a shift tells as much of that top as of the atom's charge. Counted from the Fermi level, as most spectra are, the line would lie higher by up to that top's real distance from the conduction band. The top is r²SCAN's, whose error differs between kinds of state, so a small shift between two crystals with unlike tops may be the functional's.", "A positive shift is a higher binding energy than the reference's. The initial-state part is from the level's depth in the ground state, and the screening part is positive where the hole is screened less well than in the reference. Satellites, vibrations and surfaces are left out.", "The level's depth is from the crystal's own cell, and the screening part from two runs of the supercell with the same settings, with the hole and without. There the hole's atom is a species of its own, and the others may have softer PAW files.", "The reference was calculated at its measured structure.", "The remaining notes are on the crystal's structure and ground state.", "r²SCAN puts Cu's and Ag's filled d levels too high, so such a compound's gap is typically 0.6 to 1.1 eV too narrow, and can close."], "structure": {"cell": {"a": 5.756, "c": 10.392}, "sites": [["Ag", "4a", 0, 0, 0], ["Ga", "4b", 0, 0, 0.5], ["S", "8d", 0.2893, 0.25, 0.125]], "relaxed_in": "r²SCAN", "starting_structure": "a calculated one from the Materials Project"}, "values": {"binding_energy_from_the_valence_band_top_eV": 161.45, "binding_energy_shift_eV": 0.64, "initial_state_part_eV": 0.06, "screening_part_eV": 0.58, "counted_from": "the valence band's top", "reference_counted_from": "the Fermi level"}, "ground_state": {"method": "r²SCAN", "program": "our DFT code", "energy_above_hull_meV_per_atom": 0, "magnetic_order": "none"}, "notes_on_the_results": {"notes": ["The remaining notes are on the crystal's structure and ground state.", "The crystal's relaxation began in space group Cc with 8 atoms in the primitive cell, and ended within 0.03 Å of the higher symmetry of space group I-42d."]}, "run_times": {"this_property": ["Our DFT code, r²SCAN DFPT permittivity and Born charges with their ground state (8 atoms, 5×5×5 k-mesh, 6×6×6 k-mesh for the field's response in a reduced basis): 55 s on 16 vCPUs (AMD EPYC).", "pydefect, image-charge correction: 1 s on 4 vCPUs (Intel Xeon).", "Its runs, timed or not, include those on its reference."]}}